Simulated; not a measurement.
{"formula": "SrTiIrO6", "space_group": "P312", "property": "lattice thermal conductivity", "of": {"temperature_K": 600}, "method": {"name": "the phonons' Boltzmann equation with three-phonon, four-phonon and isotope scattering but none by spins, and wave-like tunnelling between branches, on forces from r²SCAN", "program": "The DFT code, phono3py 4.13 and FourPhonon 1.3, with our own scripts for the force constants", "known_error": "In our test of r²SCAN near 300 K on 7 crystals with such strongly damped phonons, it was typically a factor of 1.4 from the measured value, and mostly too low. None of those was a metal or a magnet, or held hydrogen."}, "notes": ["The crystal is taken as perfectly ordered, and any mixing of its elements on one kind of site, as in a solid solution, would usually lower the conductivity, and greatly if their masses differ widely.", "The conductivity is a mean over directions, for the perfect lattice as it is at 0 K, whether or not that survives to this temperature.", "The force constants were fitted to the forces in 78 randomly displaced supercells, with Born charges found by perturbation theory with PBEsol+U, on the crystal as relaxed in that, with a U of 2.5 eV on Ir.", "The strongest bonds set the cubic forces' share, which says little of a loosely held atom.", "The carriers' medians are weighted by the heat that each mode carries, and that of the free path needn't be the product of the other two. These medians follow whichever modes still carry the heat, so more scattering can raise them.", "Branches are counted from the lowest at each wavevector.", "The phonons' mesh has 1,089 wavevectors, and a listed mode's share of the heat is that of all its equivalent wavevectors together. The modes nearest Γ also stand for the longer waves that the mesh misses, so their shares, and those of the lowest frequencies, depend on the mesh. The four-phonon rates are sampled at random, so the lifetime and share of a mode that is scattered mostly that way can be far off.", "Tunnelling between branches is in the conductivity, and is left out of the shares of the heat and of the medians.", "The heat capacity and the diffusivity too are the vibrations' alone.", "Wavevectors q are in the reciprocal axes of the conventional cell.", "The values leave out spin–orbit coupling.", "The remaining notes are on the crystal's structure and ground state.", "With spin–orbit coupling a gap in r²SCAN is usually too narrow, so it needn't be nearer the real one than the gap without.", "The magnetic orders were compared without spin–orbit coupling, which is strong on Ir, and can change which is lowest.", "r²SCAN can choose the wrong magnetic order, or give one to a crystal that really has none."], "caution": "Some of these results are doubtful; see the notes after them.", "structure": {"cell": {"a": 5.158, "c": 5.371}, "sites": [["Sr", "1a", 0, 0, 0], ["Ti", "1d", "1/3", "2/3", 0.5], ["Ir", "1f", "2/3", "1/3", 0.5], ["O", "6l", 0.3787, 0.0051, 0.6996]], "relaxed_in": "r²SCAN", "starting_structure": "a calculated one from the Alexandria database"}, "values": {"conductivity_W_per_m_K": 2.0, "conductivity_by_axis_W_per_m_K": {"a": 2.3, "b": 2.3, "c": 1.3}, "isotopically_pure_conductivity_W_per_m_K": 2.0, "conductivity_in_100_nm_grains_W_per_m_K": 1.7, "conductivity_by_axis_within_one_100_nm_grain_W_per_m_K": {"a": 2.0, "b": 2.0, "c": 1.1}, "frequency_below_which_heat_is_carried_in_100_nm_grains_cm-1": {"50%": 60, "90%": 162}, "percent_of_heat_by_the_lowest_three_branches_in_100_nm_grains": 75, "lattice_thermal_diffusivity_mm2_per_s": 0.7, "isochoric_heat_capacity_MJ_per_m3_K": 2.79, "heat_carriers": {"median_free_path_nm": 7.9, "median_speed_km_per_s": 2.4, "median_lifetime_ps": 3.2, "percent_of_heat_capacity_that_carries_half_the_heat": 1.2}, "frequency_below_which_heat_is_carried_cm-1": {"50%": 53, "90%": 145}, "percent_of_heat_by_frequency_cm-1": {"0 to 50": 46, "50 to 100": 37, "100 to 150": 7, "150 to 200": 2, "200 to 250": 1, "250 to 300": 2, "over 300": 4}, "percent_of_heat_by_branch": {"1": 29, "2": 27, "3": 23, "4": 6, "5": 2, "6": 2, "7 to 27": 10}, "modes_that_carry_the_most_heat": [{"branch": 3, "at": "q = (1/11, 0, 0)", "equivalent_wavevectors": 6, "frequency_cm-1": 41, "speed_km_per_s": 5.9, "lifetime_ps": 15, "percent_of_heat": 11.6}, {"branch": 1, "at": "q = (1/11, 0, 1/9)", "equivalent_wavevectors": 12, "frequency_cm-1": 26, "speed_km_per_s": 2.7, "lifetime_ps": 18, "percent_of_heat": 5.2}, {"branch": 2, "at": "q = (1/11, 0, 1/9)", "equivalent_wavevectors": 12, "frequency_cm-1": 27, "speed_km_per_s": 2.9, "lifetime_ps": 12, "percent_of_heat": 3.9}, {"branch": 3, "at": "q = (1/11, 0, 1/9)", "equivalent_wavevectors": 12, "frequency_cm-1": 48, "speed_km_per_s": 4.9, "lifetime_ps": 2.8, "percent_of_heat": 2.6}, {"branch": 2, "at": "q = (1/11, 0, 0)", "equivalent_wavevectors": 6, "frequency_cm-1": 23, "speed_km_per_s": 3.3, "lifetime_ps": 10, "percent_of_heat": 2.5}, {"branch": 1, "at": "q = (1/11, 0, 0)", "equivalent_wavevectors": 6, "frequency_cm-1": 15, "speed_km_per_s": 2.0, "lifetime_ps": 18, "percent_of_heat": 1.6}, {"branch": 3, "at": "q = (1/11, 1/11, 0)", "equivalent_wavevectors": 6, "frequency_cm-1": 69, "speed_km_per_s": 5.5, "lifetime_ps": 3.1, "percent_of_heat": 1.6}, {"branch": 3, "at": "q = (0, 0, 1/9)", "equivalent_wavevectors": 2, "frequency_cm-1": 29, "speed_km_per_s": 3.9, "lifetime_ps": 12, "percent_of_heat": 1.5}], "heat_capacity_weighted_anharmonic_linewidth_percent_of_frequency": 7.7, "cubic_forces_at_classical_thermal_displacements_percent_of_harmonic": 23, "four_phonon_percent_of_heat_carrying_phonons_scattering": 18, "tunnelling_percent_of_conductivity": 24}, "ground_state": {"method": "r²SCAN", "program": "dft", "energy_above_hull_meV_per_atom": 39, "magnetic_order": "antiferromagnetic", "kind_of_order_is_decided_in_this_method": false}, "notes_on_the_results": {"notes": ["The forces are those of the antiferromagnetic state that was calculated, at 0 K. Its spins then have less symmetry than the crystal, so the fit averages the force constants over their domains, and misses the harmonic forces by 1.6%. Heat that the spins carry is left out, and so is their scattering of phonons. That scattering would lower the lattice's part, above all where the spins are disordered. In our test at 300 K, MnF₂, MnO and MnTe, and NiO and Fe₂O₃ with a U, came out at 0.7 to 1.4 times their measured conductivities, but Cr₂O₃ at 3.4 times.", "The conductivity would be 18% higher without four-phonon scattering, and unchanged in the relaxation-time approximation.", "Our own correction for the longest sound waves, which phono3py's mesh samples poorly, gives 9% of the conductivity.", "The grains' walls are taken to scatter every phonon. The conductivity in grains includes 0.47 W/(m K) of tunnelling, which was calculated again with the walls' scattering added to the modes' widths. The values by axis within one grain include tunnelling.", "Tunnelling isn't calculated again for the mean values without four-phonon scattering and with one isotope of each element, but is held at 0.47 W/(m K).", "By the fitted force constants, the lowest optical mode at Γ is 57 cm⁻¹, moving the atoms mostly along c, with 64% of its kinetic energy on Ti and 31% on Ir; and the lowest mode of the waves that double the cell, at L, is 42 cm⁻¹, moving the atoms mostly perpendicular to c, with 41% of its kinetic energy on Sr, 29% on Ir and 21% on O. A mode can be low because its atoms are heavy, so these shares needn't show which atom is held most loosely. But a separate calculation by frozen waves gave 9 cm⁻¹ for the lowest optical mode at Γ and 12 cm⁻¹ for the lowest mode of the waves that double the cell. So at least one of the two calculations is off there, and the conductivity may be too.", "At 600 K its phonons are strongly damped. Heat then also shifts their frequencies, which is left out, and can change the value by a third or more.", "In its harmonic spectrum, by frozen waves, a mode at Γ or on the zone's boundary is too soft, beside the calculation's noise, to be sure of its frequency or that it's real.", "The remaining notes are on the crystal's structure and ground state.", "The magnetic order is undecided, since the states that were compared may fill their orbitals differently.", "Without a U, the gap in r²SCAN of a compound with moments on an open d shell can be several times too narrow."]}, "run_times": {"this_property": ["Drawing of randomly displaced supercells: 3 s on 4 vCPUs (AMD EPYC).", "r²SCAN single point, 82 runs (spin-polarised): from 15 s (54 atoms, 2×2×2 k-mesh) to 80 s (90 atoms, 12 k-points) on 16 vCPUs (AMD EPYC), summing to 45 min.", "PBEsol+U single point (18 atoms, 36 k-points, spin-polarised): 15 s on 4 vCPUs (AMD EPYC).", "PBEsol+U single point, 2 runs (18 atoms, spin-polarised): 14 s (175 k-points) and 18 s (192 k-points) on 16 vCPUs (AMD EPYC).", "PBEsol+U relaxation (18 atoms, 90 k-points, spin-polarised, 5 steps): 22 s on 16 vCPUs (AMD EPYC).", "PBEsol+U single point with band energies, 2 runs (18 atoms, 175 k-points, spin-polarised): 16 s (bands at 16 k-points) and 40 s (bands at 162 k-points) on 16 vCPUs (AMD EPYC).", "PBEsol+U DFPT permittivity and Born charges with their ground state (18 atoms, 175 k-points, further k-points of its own for the field's response, spin-polarised): 67 s on 16 vCPUs (AMD EPYC).", "phono3py and FourPhonon, phonon Boltzmann transport with three-phonon scattering and randomly sampled four-phonon processes, after a fit of force constants to given forces (9 atoms, 1,089 three-phonon q-points): 6.1 min on 16 vCPUs (AMD EPYC).", "Together these used 14 vCPU-hours."]}}